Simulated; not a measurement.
{"material": "amorphous Ge₃₇Se₆₃", "family": "selector and phase-change alloys", "design": {"base": "Se", "second": "Ge", "second_percent": 37, "third": null, "third_percent": 0, "fourth": null, "fourth_percent": 0}, "nominal_atomic_percent": {"Ge": 37.0, "Se": 63.0}, "method": "One cell of this glass, which learned potentials quenched from the melt and DFT then relaxed. One cell's values scatter about the glass's. The melts were cooled under a load, which was chosen to bring six trial glasses near their measured densities. So fast a quench leaves more disorder than a real glass has, and the composition may really crystallise or unmix. VASP then calculated the cells in r²SCAN+rVV10 at one k-point, without spin. A cell counts as relaxed if no force is over 0.15 eV/Å. A learned potential proposes how the ions follow a strain or a field, and directions in which it slides are pinned. That can leave one cell's modulus a fifth too high. The moduli are Voigt's averages, an upper bound. Neighbours are counted within 0.4 Å of the sum of their covalent radii but not across four-membered rings, and their means are over the atoms. The mean bond length averages each kind of bond's median. The formation energy is from the elements' crystals and molecules, whose runs had their own cutoff and k-meshes, with no correction. The electrons' responses are plain r²SCAN's. The spectrum is of independent electrons on a finer mesh, with the empty bands raised by HSE06's shift. Tauc's line is fitted where α is 100,000 to 400,000 per cm. The index is at 1550 nm, from that spectrum alone. The index leaves out the defects' absorption, below the Tauc gap or under 0.25 eV in r²SCAN. A nearly gapless cell's index can be a fifth from the others'.", "check_against_measurements": {"summary": "Against measurements on chalcogenide films and glasses, this method's mean error, and its root-mean-square error in a change, were: density 3% low and 4% (32 cases, and 1 with no value); Young's modulus 14% low and 20% (32 cases); index 7% high and 11% (18 cases); dielectric constant κ 4% high and 24% (8 cases, and 2 with no value); Tauc gap 22% low and 29% (27 cases). Over amorphous materials of all sorts, they were 1% high and 2% for 50 bond lengths, and 1% high and 13% for 53 coordination numbers. Between like materials the Tauc gap did no better than predicting no change. There were too few cases to judge dielectric constant κ. No formation energy or thermal conductivity was compared.", "properties": {"density": {"bar": "met", "least_change_taken_as_resolved": "10%"}, "Young's modulus": {"bar": "missed, with an error in a change of 20%, against a bar of 13% and 44% for predicting no change", "least_change_taken_as_resolved": "22%"}, "refractive index": {"bar": "missed, with an error in a change of 11%, against a bar of 3.5% and 22% for predicting no change", "least_change_taken_as_resolved": "13%"}, "mean bond length": {"bar": "missed, with an error in a change of 2.7% among films, against a bar of 2% and 22% for predicting no change", "least_change_taken_as_resolved": "4%"}, "mean coordination number": {"bar": "missed, with an error in a change of 13% (15% among films), against a bar of 10% and 69% for predicting no change", "least_change_taken_as_resolved": "17%"}}, "failed": {"Tauc gap, between like materials": "an error in a change of 29%, against a bar of 9% and 24% for predicting no change"}}, "atoms_in_the_cell": {"Ge": 37, "Se": 63}, "density_g_per_cm3": 4.307, "youngs_modulus_gpa": 19.871, "mean_coordination": 2.7, "mean_bond_length_angstrom": 2.397, "formation_energy_ev_per_atom": -0.192, "bulk_modulus_gpa": 14.536, "shear_modulus_gpa": 7.81, "failures": [], "structure_from_the_learned_potential": {"cubic_cell_side_angstrom": 14.271, "positions_angstrom": {"Ge": [[13.253, 12.044, 4.489], [8.168, 3.199, 4.892], [4.141, 0.487, 14.266], [13.563, 10.928, 1.137], [6.583, 13.327, 9.504], [3.506, 6.388, 10.302], [4.016, 0.803, 7.694], [12.792, 7.517, 1.812], [6.867, 10.327, 10.887], [10.882, 1.59, 13.788], [8.17, 8.179, 13.183], [6.287, 4.471, 3.702], [0.004, 2.658, 14.127], [5.885, 7.791, 4.735], [8.324, 10.307, 4.212], [1.826, 3.685, 11.162], [1.413, 13.097, 6.308], [2.982, 7.821, 7.144], [12.598, 13.489, 8.146], [3.702, 11.508, 8.355], [3.624, 4.087, 12.957], [0.004, 4.748, 2.628], [10.725, 6.304, 9.091], [3.068, 3.115, 2.278], [6.638, 1.356, 2.574], [7.284, 2.433, 8.333], [9.713, 3.144, 1.853], [5.973, 9.748, 1.593], [2.769, 11.25, 0.296], [8.441, 5.049, 10.815], [10.517, 10.242, 13.541], [9.813, 13.147, 11.676], [10.788, 10.863, 6.677], [0.576, 0.79, 9.347], [0.083, 6.572, 9.575], [9.402, 7.503, 6.05], [2.155, 7.978, 1.588]], "Se": [[0.204, 9.291, 2.63], [9.506, 12.139, 5.14], [4.829, 6.013, 12.211], [0.299, 12.714, 9.288], [1.77, 1.633, 7.427], [4.748, 7.643, 8.762], [3.934, 10.794, 2.356], [9.008, 3.458, 7.126], [9.315, 1.251, 12.091], [10.882, 12.022, 8.746], [5.072, 2.162, 12.855], [8.197, 5.799, 13.084], [13.374, 2.628, 2.125], [10.194, 4.095, 3.919], [0.38, 6.122, 0.669], [6.185, 7.506, 2.381], [9.696, 8.496, 0.661], [6.675, 3.553, 10.347], [12.601, 1.444, 8.992], [4.107, 13.113, 6.351], [11.903, 11.957, 2.508], [1.226, 12.492, 3.951], [2.136, 1.166, 1.226], [7.224, 12.666, 11.712], [6.197, 10.043, 5.291], [7.784, 11.206, 2.108], [8.004, 0.809, 4.381], [12.855, 9.917, 13.353], [8.446, 6.952, 9.418], [12.345, 7.815, 9.975], [13.899, 4.461, 10.686], [0.814, 12.565, 0.421], [1.692, 1.319, 11.336], [9.328, 9.269, 7.627], [10.757, 3.959, 14.171], [12.995, 0.766, 13.225], [0.833, 6.692, 7.281], [11.2, 6.112, 6.742], [1.618, 7.706, 10.924], [10.104, 0.835, 1.65], [9.39, 9.448, 11.496], [6.016, 9.266, 13.484], [3.117, 4.296, 9.283], [12.734, 14.01, 5.817], [10.61, 4.231, 10.29], [1.855, 4.121, 4.005], [4.742, 2.275, 3.767], [5.345, 2.62, 6.966], [2.845, 10.09, 6.514], [2.27, 9.163, 13.648], [8.257, 0.28, 8.417], [13.078, 6.217, 3.946], [3.746, 6.817, 5.099], [9.876, 12.426, 14.063], [7.271, 3.417, 1.478], [5.981, 13.857, 1.217], [12.925, 10.16, 5.935], [3.84, 12.739, 12.999], [3.754, 4.901, 0.921], [6.368, 11.234, 8.427], [7.286, 6.381, 6.054], [4.57, 0.246, 9.919], [9.768, 8.415, 3.922]]}}, "structure_relaxed_by_dft": {"cubic_cell_side_angstrom": 14.349, "positions_angstrom": {"Ge": [[13.362, 12.18, 4.652], [8.151, 3.191, 5.018], [4.261, 0.479, 0.025], [13.779, 10.973, 1.254], [6.602, 13.441, 9.67], [3.292, 6.373, 10.394], [4.031, 0.834, 7.827], [12.972, 7.655, 1.857], [7.002, 10.4, 11.003], [10.974, 1.613, 13.96], [8.312, 8.199, 13.293], [6.254, 4.427, 3.827], [0.171, 2.686, 14.135], [5.997, 7.812, 4.745], [8.494, 10.246, 4.164], [1.027, 4.035, 11.062], [1.769, 12.886, 6.589], [3.085, 8.043, 7.141], [12.504, 13.501, 8.21], [3.89, 11.585, 8.26], [3.384, 3.964, 12.974], [0.044, 4.798, 2.596], [10.785, 6.411, 9.146], [3.142, 3.175, 2.273], [6.598, 1.307, 2.726], [7.247, 2.539, 8.51], [9.686, 3.117, 1.955], [6.105, 9.714, 1.586], [2.873, 11.253, 0.27], [8.527, 5.14, 10.942], [10.731, 10.249, 13.619], [9.975, 13.234, 11.757], [10.811, 10.908, 6.707], [0.45, 0.687, 9.454], [14.265, 6.732, 9.187], [9.517, 7.466, 6.057], [2.3, 7.946, 1.478]], "Se": [[0.415, 9.331, 2.69], [9.614, 12.135, 5.064], [4.567, 6.066, 12.328], [0.05, 12.68, 9.408], [1.698, 1.275, 7.377], [4.508, 7.928, 9.03], [4.031, 10.703, 2.32], [8.984, 3.499, 7.246], [9.411, 1.223, 12.25], [10.701, 12.102, 8.771], [5.21, 2.098, 13.028], [7.965, 5.871, 13.161], [13.496, 2.702, 2.017], [10.168, 4.1, 4.02], [0.403, 6.201, 0.642], [6.293, 7.482, 2.387], [9.965, 8.414, 0.598], [6.72, 3.648, 10.536], [12.533, 1.358, 9.081], [4.374, 13.316, 6.358], [12.096, 11.998, 2.59], [1.265, 12.716, 4.189], [2.254, 1.164, 1.261], [7.358, 12.739, 11.844], [6.377, 10.07, 5.278], [7.964, 11.119, 2.036], [8.021, 0.8, 4.515], [13.091, 9.973, 13.512], [8.477, 7.014, 9.5], [12.358, 8.084, 9.744], [13.628, 4.485, 9.028], [0.977, 12.616, 0.625], [1.589, 1.507, 11.265], [9.332, 9.28, 7.56], [10.67, 3.975, 0.001], [13.085, 0.905, 13.23], [0.84, 7.305, 7.031], [11.257, 6.037, 6.81], [1.228, 7.411, 11.023], [10.179, 0.823, 1.749], [9.528, 9.453, 11.574], [6.138, 9.285, 13.563], [2.867, 4.336, 9.382], [12.584, 14.085, 5.893], [10.766, 4.443, 10.5], [1.883, 4.189, 3.985], [4.727, 2.297, 3.907], [5.271, 2.747, 7.192], [3.317, 10.23, 6.262], [2.307, 9.213, 13.629], [8.21, 0.379, 8.553], [13.085, 6.216, 3.891], [3.869, 6.86, 5.195], [10.068, 12.434, 14.132], [7.244, 3.372, 1.617], [5.963, 13.854, 1.418], [13.024, 10.278, 6.085], [3.948, 12.776, 13.116], [3.893, 4.884, 0.895], [6.552, 11.349, 8.549], [7.362, 6.403, 6.1], [4.521, 0.214, 10.065], [9.939, 8.334, 3.918]]}}, "run_times": ["melt and quench on a learned NEP in LAMMPS, and an anneal on PET-MAD-S 1.6, 6 runs (100 atoms): 695 to 2,226 s each on 4 vCPUs (AMD EPYC, Intel Xeon).", "r²SCAN+rVV10 relaxation in VASP, 6 runs (100 atoms): 314 to 1,450 s each on 16 vCPUs (AMD EPYC, Intel Xeon).", "r²SCAN response to a field in VASP, 4 runs (100 atoms): 1,008 to 1,135 s each on 16 vCPUs (Intel Xeon).", "r²SCAN+rVV10 force constants in VASP, 4 runs (100 atoms): 441 to 494 s each on 16 vCPUs (AMD EPYC, Intel Xeon).", "r²SCAN+rVV10 elastic constants in VASP, 6 runs (100 atoms): 695 to 1,020 s each on 16 vCPUs (AMD EPYC, Intel Xeon).", "HSE06 levels in VASP, 4 runs (100 atoms): 159 to 249 s each on 16 vCPUs (AMD EPYC, Intel Xeon).", "r²SCAN optical spectrum in VASP, 4 runs (100 atoms): 367 to 663 s each on 16 vCPUs (AMD EPYC, Intel Xeon)."]}